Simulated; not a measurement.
{"series": "Ions by the loss of NMe3 from GaMeₙ(NMe3), in the gas", "what_changes": "the number of Me ligands, n", "about": "These values are gathered from the members' own records, and the series may have further members that aren't given here. A pair of members is compared in the methods that have both. The methods disagree on it if two put it in opposite orders, each by more than any stated margin, and it's otherwise too close to tell if one is within that margin. Signs are counted likewise. A percentage is null where the mean size is within the margin. Agreement between methods doesn't show that they're right.", "quantities": [{"quantity": "the threshold at 0 K of dissociative ionisation, in eV", "methods_and_checks": ["A threshold is the least energy that an electron has to bring for the parts at rest, with no barrier or resonance calculated, and a negative one means that the step gives out energy. Single points in PySCF, in a triple-zeta basis with diffuse functions (quadruple zeta for CCSD(T)), on ωB97X-D3(BJ) structures, with a shared spin–orbit shift and, unless the value is vertical, zero-point energy. A member may never have been made. Each ion has the lowest form that any start reached. Other isomers weren't searched for, and may lie lower. The check that follows covers only the members that are marked as within it. On 16 measured thresholds of dissociative ionisation (of halomethanes, three hydrides and three carbonyls), ωB97M-V is off by a mean of 0.25 eV (2.1%), which passes the limit of 3% that was set beforehand, as do its trends."], "members": [{"member": "e⁻ + Ga(NMe3) → Ga⁺ + NMe3 + 2 e⁻", "ωB97M-V": 6.35, "PBE0-D3(BJ)": 6.59, "r²SCAN-D4": 6.74, "B2GP-PLYP-D3(BJ)": 6.51, "CCSD(T)": 6.48}, {"member": "e⁻ + GaMe(NMe3) → GaMe⁺ + NMe3 + 2 e⁻", "ωB97M-V": 8.26, "PBE0-D3(BJ)": 8.2, "r²SCAN-D4": 8.23, "B2GP-PLYP-D3(BJ)": 8.28, "CCSD(T)": 8.38}, {"member": "e⁻ + GaMe2(NMe3) → GaMe2⁺ + NMe3 + 2 e⁻", "ωB97M-V": 6.61, "PBE0-D3(BJ)": 6.62, "r²SCAN-D4": 6.78, "B2GP-PLYP-D3(BJ)": 6.67, "CCSD(T)": 6.81}, {"member": "e⁻ + GaMe3(NMe3) → GaMe3⁺ + NMe3 + 2 e⁻", "ωB97M-V": 9.45, "PBE0-D3(BJ)": 9.27, "r²SCAN-D4": 9.23, "B2GP-PLYP-D3(BJ)": 9.46}], "agreement": {"margin": 0.05, "all methods": {"on_each_member's_sign": {"agree": 4, "disagree": 0}, "on_each_pair's_order": {"agree": 5, "disagree": 0, "too_close_to_tell": 1}}, "PBE0-D3(BJ) against ωB97M-V": {"on_each_member's_sign": {"agree": 4, "disagree": 0}, "on_each_pair's_order": {"agree": 5, "disagree": 0, "too_close_to_tell": 1}, "mean_difference": 0.0025, "mean_absolute_difference_as_percent_of_the_mean_size": 1.6, "mean_absolute_difference_in_changes_between_members_as_percent_of_their_mean_size": 12.1}, "r²SCAN-D4 against ωB97M-V": {"on_each_member's_sign": {"agree": 4, "disagree": 0}, "on_each_pair's_order": {"agree": 5, "disagree": 0, "too_close_to_tell": 1}, "mean_difference": 0.0775, "mean_absolute_difference_as_percent_of_the_mean_size": 2.6, "mean_absolute_difference_in_changes_between_members_as_percent_of_their_mean_size": 18.5}, "B2GP-PLYP-D3(BJ) against ωB97M-V": {"on_each_member's_sign": {"agree": 4, "disagree": 0}, "on_each_pair's_order": {"agree": 6, "disagree": 0}, "mean_difference": 0.0625, "mean_absolute_difference_as_percent_of_the_mean_size": 0.8, "mean_absolute_difference_in_changes_between_members_as_percent_of_their_mean_size": 4.5}, "CCSD(T) against ωB97M-V": {"on_each_member's_sign": {"agree": 3, "disagree": 0}, "on_each_pair's_order": {"agree": 3, "disagree": 0}, "mean_difference": 0.15, "mean_absolute_difference_as_percent_of_the_mean_size": 2.1, "mean_absolute_difference_in_changes_between_members_as_percent_of_their_mean_size": 4.2}}}, {"quantity": "the threshold at 0 K of dissociative attachment, with the electron on what remains, in eV", "methods_and_checks": ["A threshold is the least energy that an electron has to bring for the parts at rest, with no barrier or resonance calculated, and a negative one means that the step gives out energy. Single points in PySCF, in a triple-zeta basis with diffuse functions (quadruple zeta for CCSD(T)), on ωB97X-D3(BJ) structures, with a shared spin–orbit shift and, unless the value is vertical, zero-point energy. A member may never have been made. Each ion has the lowest form that any start reached. Other isomers weren't searched for, and may lie lower. Thresholds of attachment aren't checked against measurements."], "members": [{"member": "e⁻ + Ga(NMe3) → Ga⁻ + NMe3", "note": "One determinant may give only part of the spin–orbit lowering of the free Ga⁻, so thresholds that produce it may be too high.", "ωB97M-V": 0.26, "PBE0-D3(BJ)": 0.22, "r²SCAN-D4": 0.16, "B2GP-PLYP-D3(BJ)": 0.39, "CCSD(T)": 0.25}, {"member": "e⁻ + GaMe2(NMe3) → GaMe2⁻ + NMe3", "ωB97M-V": -0.25, "PBE0-D3(BJ)": -0.17, "r²SCAN-D4": -0.11, "B2GP-PLYP-D3(BJ)": -0.13, "CCSD(T)": -0.19}, {"member": "e⁻ + GaMe3(NMe3) → GaMe3⁻ + NMe3", "ωB97M-V": 1.08, "PBE0-D3(BJ)": 0.95, "r²SCAN-D4": 0.92, "B2GP-PLYP-D3(BJ)": 1.13}], "agreement": {"margin": 0.05, "all methods": {"on_each_member's_sign": {"agree": 3, "disagree": 0}, "on_each_pair's_order": {"agree": 3, "disagree": 0}}, "PBE0-D3(BJ) against ωB97M-V": {"on_each_member's_sign": {"agree": 3, "disagree": 0}, "on_each_pair's_order": {"agree": 3, "disagree": 0}, "mean_difference": -0.03, "mean_absolute_difference_as_percent_of_the_mean_size": 15.7, "mean_absolute_difference_in_changes_between_members_as_percent_of_their_mean_size": 15.8}, "r²SCAN-D4 against ωB97M-V": {"on_each_member's_sign": {"agree": 3, "disagree": 0}, "on_each_pair's_order": {"agree": 3, "disagree": 0}, "mean_difference": -0.04, "mean_absolute_difference_as_percent_of_the_mean_size": 25.2, "mean_absolute_difference_in_changes_between_members_as_percent_of_their_mean_size": 22.6}, "B2GP-PLYP-D3(BJ) against ωB97M-V": {"on_each_member's_sign": {"agree": 3, "disagree": 0}, "on_each_pair's_order": {"agree": 3, "disagree": 0}, "mean_difference": 0.1, "mean_absolute_difference_as_percent_of_the_mean_size": 18.9, "mean_absolute_difference_in_changes_between_members_as_percent_of_their_mean_size": 6.0}, "CCSD(T) against ωB97M-V": {"on_each_member's_sign": {"agree": 2, "disagree": 0}, "on_each_pair's_order": {"agree": 1, "disagree": 0}, "mean_difference": 0.025, "mean_absolute_difference_as_percent_of_the_mean_size": 13.7, "mean_absolute_difference_in_changes_between_members_as_percent_of_their_mean_size": 13.7}}}]}